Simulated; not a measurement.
{"formula": "CuFeSe4", "space_group": "P2/m", "property": "relaxed structure and formation energy", "method": {"name": "r²SCAN", "program": "dft", "known_error": "On magnetic metals in our tests, it missed measured formation enthalpies by 0.08 eV per atom and volumes by 2% on average. Its competing phases and elements may have used any of our builds. Put on one zero, their energies agreed within 0.13 meV per atom in nine of ten, but about one magnetic run in fifty ended in another state."}, "notes": ["A learned potential took the relaxation's first steps, and DFT finished it. No distortion of lower symmetry was looked for, except any that an order of spins or orbitals brings, so the crystal may be unstable against one.", "The hull is built from a list of measured and predicted phases of these elements, in the same method. Most of those were relaxed by a learned potential and then loosely by DFT, which in a few left the potential's cell as it was.", "In our tests the cohesive energies of 22 transition metals missed by 0.4 eV per atom on average, and a compound carries its elements' errors in proportion.", "The states at the Fermi level are averaged over about 0.1 eV.", "A label such as Se1 counts that element's sites, in the structure's order.", "Without a U, r²SCAN can turn an insulating sulfide or selenide with moments into a metal, as r²SCAN did GaV₄S₈ in our tests, though most such metals had no gap in HSE06 either.", "r²SCAN can give a metal moments that are too large, or that the real one lacks, and can choose the wrong order."], "structure": {"cell": {"a": 5.084, "b": 3.766, "c": 6.121, "beta": 90.21}, "sites": [["Cu", "1a", 0, 0, 0], ["Fe", "1h", 0.5, 0.5, 0.5], ["Se", "2m", 0.1902, 0, 0.6166], ["Se", "2n", 0.3173, 0.5, 0.1215]], "relaxed_in": "r²SCAN", "before_relaxation": {"source": "a calculated one from the Open Quantum Materials Database", "space_group": "P2/m", "cell": {"a": 4.944, "b": 3.684, "c": 6, "beta": 90.28}, "sites": [["Cu", "1a", 0, 0, 0], ["Fe", "1h", 0.5, 0.5, 0.5], ["Se", "2m", 0.2181, 0, 0.6122], ["Se", "2n", 0.3114, 0.5, 0.1347]]}}, "values": {"formation_energy_eV_per_atom": -0.206, "energy_above_hull_meV_per_atom": 53, "cohesive_energy_eV_per_atom": 3.32, "band_gap_eV": 0.0, "states_at_fermi_level_per_eV_per_atom": 0.34, "unenhanced_sommerfeld_coefficient_mJ_per_K2_per_mol_of_atoms": 0.81, "density_g_per_cm3": 6.17, "volume_Å3_per_atom": 19.53, "magnetic_order": "ferromagnetic", "kind_of_order_is_decided_in_this_method": true, "net_moment_μB_per_formula_unit": 2.93, "dimensions_of_bonding": 3, "is_polar": false, "nearest_neighbours_Å": {"Se–Se": 2.38, "Fe–Se": 2.49, "Cu–Se": 2.54}, "neighbours": {"Cu": "6 Se (2 at 2.54 and 4 at 2.59 Å) [CuSe₆ octahedron, angles 87 to 93°]", "Fe": "6 Se (2 at 2.49 and 4 at 2.56 Å) [FeSe₆ octahedron, angles 85 to 95°]", "Se1": "1 Se at 2.40 Å, 1 Cu at 2.54 Å and 2 Fe at 2.56 Å", "Se2": "1 Se at 2.38 Å, 1 Fe at 2.49 Å and 2 Cu at 2.59 Å"}, "shortest_distances_of_other_pairs_Å": {"Cu–Cu": 3.77, "Fe–Fe": 3.77}, "lowest_mixture_of_other_formulas": [{"formula": "CuFeSe2", "space_group": "P-42m", "share_of_atoms": 0.667, "formation_energy_eV_per_atom": -0.389, "structure_is_from": "our own calculations"}, {"formula": "Se", "share_of_atoms": 0.333}], "energy_above_that_mixture_meV_per_atom": 53}, "notes_on_the_results": {"notes": ["Through its 6 Se, Cu shares edges with 2 Cu, and corners with 8 Fe. Through its 6 Se, Fe shares edges with 2 Fe, and corners with 8 Cu.", "The formation energy is relative to fcc Cu, ferromagnetic bcc Fe and trigonal Se.", "Another structure of this formula, one built by analogy with a form of CuMnSe₄, in space group P2_1/c, lies 1 meV per atom below the crystal, which counts as a tie, and its volume is about 2% smaller."]}, "run_times": {"relaxation_and_ground_state": ["The learned potential PET-OMat, first guess at the structure, which DFT may not use (6 atoms): 9 s on 4 vCPUs (Intel Xeon).", "r²SCAN single point, 16 runs (6 atoms): from 9 s (90 k-points, spin-polarised) to 35 s (800 k-points) on 4 vCPUs, summing to 5.1 min.", "r²SCAN single point, 22 runs (spin-polarised): from 10 s (12 atoms, 150 k-points, light settings) to 35 s (12 atoms, 392 k-points) on 16 vCPUs (AMD EPYC), summing to 6.4 min.", "r²SCAN relaxation, 8 runs: from 17 s (6 atoms, 360 k-points, spin-polarised, 6 steps) to 73 s (24 atoms, 100 k-points, spin-polarised, 5 steps) on 16 vCPUs (AMD EPYC), summing to 5.0 min.", "r²SCAN relaxation, 2 runs (12 atoms, 180 k-points, spin-polarised): 1.9 min (2 steps) and 4.3 min (5 steps) on 16 vCPUs (AMD EPYC).", "r²SCAN single point with band energies (6 atoms, 720 k-points, bands at 499 k-points, spin-polarised): 24 s on 16 vCPUs (AMD EPYC).", "Together these used 5.1 vCPU-hours."]}}